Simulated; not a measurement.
{"formula": "HgCd2Te3", "space_group": "Cmc2_1", "property": "point defect", "of": {"defect": "F on Te's site", "site": ["Te", "4a", 0, 0.167, 0.374]}, "method": {"name": "r²SCAN+rVV10 supercell at one k-point, searched from several starting structures in PBEsol, corrected for its size, and set against HSE06's band edges", "program": "VASP 6.6.1, with our DFT code for the band edges and the permittivity, and pydefect 0.10.1 for the correction"}, "notes": ["Charges from +1 to −3 were calculated, in a supercell of 48 atoms whose images lie 11.0 Å apart. There, at one mean-value k-point, away from Γ, VASP relaxed 21 defect structures with PBEsol, and then, with r²SCAN+rVV10, the best at each charge that the defect held. A relaxation stops, often at its first step in the second functional, once it is predicted to gain under 4 meV more in the first or 8 meV in the second, and that gain is counted. One that runs out of steps may have up to 50 meV left. The size correction (after Kumagai and Oba) uses a static permittivity of 12.5 to 13.5 by axis. Of two sites it is on the one that is lowest at a charge of +1, by 0.20 eV in PBEsol. Its other charges were started only there, and on another site its levels may differ.", "F₂ is taken as no richer than at 1000 K and 1 bar, and all else is at 0 K.", "The remaining notes are on the crystal's structure and ground state.", "The ground state's two gaps alone don't show whether spin–orbit coupling has inverted the bands.", "Without spin–orbit coupling, a narrow gap in r²SCAN+rVV10 of a compound of Sb, Te, Hg or Tl can be too wide as well as too narrow.", "With spin–orbit coupling a gap in r²SCAN+rVV10 is usually too narrow, unless the bands are inverted, so it needn't be nearer the real one than the gap without."], "caution": "Some of these results are doubtful; see the notes after them.", "structure": {"cell": {"a": 13.802, "b": 7.971, "c": 7.563}, "sites": [["Hg", "4a", 0, 0.1668, 0], ["Cd", "8b", 0.1669, 0.3333, 0.4988], ["Te", "4a", 0, 0.167, 0.374], ["Te", "8b", 0.1669, 0.3338, 0.8723]], "relaxed_in": "r²SCAN+rVV10", "starting_structure": "a calculated one from the Open Quantum Materials Database"}, "values": {"host_band_gap_eV": 1.06, "stable_charges": [1, -1], "transition_levels": [{"charges": "+1/-1", "above_valence_band_eV": 0.77, "below_conduction_band_eV": 0.29}], "formation_energy_with_fermi_level_at_valence_band_top_eV": {"+1": 0.71, "-1": 2.25, "-2": 3.83, "-3": 4.99}, "formation_energy_with_fermi_level_in_mid_gap_eV": 1.24, "growth_for_these_energies": {"favours_the_defect": "most", "chemical_potentials_from_elements_at_0_K_eV": {"F": -3.44, "Te": -0.32}, "in_equilibrium_with": ["the phases into which the crystal would decompose, in its place", "elemental Hg", "solid CdTe from the Materials Project", "solid HgTe from the Materials Project", "solid CdF₂ from the Materials Project"]}}, "ground_state": {"method": "r²SCAN+rVV10", "program": "our DFT code", "energy_above_hull_meV_per_atom": 8, "magnetic_order": "none"}, "notes_on_the_results": {"notes": ["Aligned by the mean electrostatic potential, HSE06's valence-band top lies 0.21 eV below r²SCAN+rVV10's, and its conduction-band bottom 0.20 eV above r²SCAN+rVV10's, whose gap is 0.65 eV with the supercell's settings. These values leave out spin–orbit coupling, which narrows the ground state's gap by 0.25 eV. Unless it is said below, a deep level stays put while those edges move, so its depth changes by that edge's shift.", "The level (+1/−1) takes more than one electron at once (negative U), and there the charge 0 lies 0.28 eV higher by a hydrogen-like estimate.", "At a charge of +1, it has 2 Cd at 2.21 Å, where Te had 2 Cd at 2.82 Å and 2 Hg at 2.83 Å (of which 2 Hg are now 4.07 Å away), and lies 0.9 Å off the site. At a charge of −1, it has 2 Cd at 2.22 Å, where Te had 2 Cd at 2.82 Å and 2 Hg at 2.83 Å (of which 2 Hg are now 3.08 to 3.14 Å away), and lies 1.3 Å off the site, and one Hg atom has moved 1.2 Å towards the defect's site.", "At a charge of −3 it or the atoms near it can rearrange, but the best such structure that was found misses being stable by 0.61 eV where it comes nearest: it has 2 Cd at 2.18 to 2.24 Å, where Te had 2 Cd at 2.82 Å and 2 Hg at 2.83 Å (of which 2 Hg are now 3.28 to 3.38 Å away), and lies 2.1 Å off the site, and 2 Hg atoms have moved 1.8 to 2.0 Å off their sites.", "These energies put the crystal 8 meV per atom above its competing phases of other formulas, which is within the functional's error, so it is taken as level with them, which narrows the chemical potentials' range or fixes them.", "At a charge of −3 at least one starting structure didn't settle, or rearranged the whole cell, and is left out.", "The size correction reaches 1.5 eV, so the energy at a charge of −3 is less sure. Only the nearest neighbours are listed, so longer bonds may be left out.", "Another form of this crystal is 4 meV per atom lower, so this one may be unstable to a distortion that this supercell can't hold."], "on_the_method": {"known_error": "Twenty donors' levels were 0.15 eV from measured ones on average, but the seven deeper than 0.1 eV were 0.4 off and the worst 1.4; formation energies were 0.5 eV off for Schottky and Frenkel pairs, nearly all in halides, and a like calculation of neutral oxygen vacancies was 0.8 eV off."}}, "run_times": {"this_property": ["Our DFT code, r²SCAN single point, 2 runs (12 atoms): 16 s (3×3×3 k-mesh) and 32 s (90 k-points) on 4 vCPUs (AMD EPYC).", "Our DFT code, r²SCAN single point with band energies (12 atoms, 60 k-points, bands at 70 k-points): 29 s on 16 vCPUs (AMD EPYC).", "Our DFT code, r²SCAN single point with band energies (12 atoms, 60 k-points, bands at 4 k-points): 26 s on 4 vCPUs (AMD EPYC).", "Our DFT code, HSE06 single point (12 atoms, 36 k-points): 2.9 min on 16 vCPUs (AMD EPYC).", "Our DFT code, r²SCAN single point with band energies (12 atoms, 60 k-points, bands at 4 k-points): 28 s on 4 vCPUs (AMD EPYC).", "Our DFT code, r²SCAN DFPT Γ-point phonons, permittivity and Born charges with their ground state (12 atoms, 90 k-points, further k-points of its own for the field's response): 3.2 min on 16 vCPUs (AMD EPYC).", "pydefect, finite-size charge corrections, 22 runs: 2 to 3 s each on 4 vCPUs, summing to 45 s.", "Its runs, timed or not, include those on the perfect crystal, and any on an element, but not those behind its hull of competing phases."]}}